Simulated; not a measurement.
{"pair": "O–Ti", "atomic_numbers": [8, 22], "series": ["Short-range repulsion between O and another atom", "Short-range repulsion between Ti and another atom"], "about": "The energy of two neutral atoms as they're pushed together, over that of the separate atoms in the same method. It sets how an ion scatters and slows in plasma etching, sputtering and implantation. Each value is that of the lowest electronic state found with the nuclei at rest. A real collision can be too fast to stay in that state, and can eject electrons, and in a solid the neighbours change the last few eV.", "method": "All-electron calculations in PySCF, spin-unrestricted, with scalar relativity (spin-free X2C), Gaussian nuclei, density fitting and no spin–orbit coupling. The basis is Dyall's uncontracted all-electron triple-zeta one, to which we added even-tempered diffuse functions, and d and f functions in its gaps. It has no counterpoise correction. Of the functionals, r²SCAN is the main one, and only ωB97M-V has a term for dispersion.", "search": "At each distance r²SCAN searched the spins and the numbers of filled σ, π, δ and φ orbitals, in the like double-zeta basis, with real orbitals and the symmetry C2v. It moved one electron at a time, tried the neighbouring distances' configurations and orbitals, and tried opposite spins on the two atoms. The other methods ranked up to twelve of its configurations within 2 eV of its lowest, in that basis. Its own lowest few and each of theirs were then run in the triple-zeta basis, where each method gives its lowest. They all start from r²SCAN's orbitals, so they can miss a state that it puts higher or lacks, as where Hartree–Fock would part the two spins further, or slide into another of the same symmetry. No solution's stability was tested, so one may be a saddle point, and too high. For each free atom, up to eight within 2 eV were run in every method. A d-block atom was also run from every high-spin filling of its s and d orbitals, and of their hybrids. Under about 100 eV, Hartree–Fock then made a like search of its own for the pair, and gives the lower of its two results. MP2 and CCSD(T) weren't run on that search's states.", "correlated_methods": "CCSD(T) is unrestricted MP2 in the triple-zeta basis, plus the difference between CCSD(T) and MP2 in the double-zeta one, without its highest empty orbitals. For the pair it's the lowest over the configurations that are lowest in r²SCAN, ωB97M-V or MP2. A run with an amplitude over 0.6 has broken down, and isn't counted, for the pair or for an atom. CCSD(T) also needs the same Hartree–Fock determinant in both bases. So under 100 eV it isn't given where a jump in the difference between their MP2 correlation energies suggests otherwise, as at about 0.2% of points. MP2 and CCSD(T) correlate all 30 electrons.", "formulas": "ZBL, Kr–C and Molière aren't calculations of this pair. They're the general screened Coulomb formulas that simulators of sputtering and implantation use, with the last two on Firsov's screening length, as in SDTrimSP's manual (Mutzke et al., report IPP 2019-02).", "numerical_checks": "A sample of 89 pairs was searched again, about twice as widely. Atoms with open d shells are the hardest to search, and there is one such atom in 39 of those pairs, and two in 14. Of the sample's 1845 distances, the second search was over 0.05 eV lower at 5 (at worst by 0.08 eV, for Mg–La at 2.2 Å, or 4% of its energy of 2.11 eV), and the first at 4 (at worst by 0.12 eV, for Br–Zr at 2 Å, or 7.1% of its energy of -1.67 eV). At 24 test geometries of 12 pairs, a much finer grid, exact integrals on the same density, and dropping fewer nearly dependent functions each moved r²SCAN's repulsion by at most 0.004 eV, and at most 0.7%.", "lab_check": "This sort of pair hasn't been checked against measurements, which we have only for pairs of noble gases. Pairs of noble gases missed our check against 26 curves of 14 pairs, which were fitted to the scattering of fast beams between 1954 and 1974, and mostly come from one review (Leonas, Sov. Phys. Usp. 15, 266 (1973)). At the middles of those curves, from 0.4 to 78 eV, r²SCAN's closest approach is off by a mean 5.4% (the mark was 5%, the signed mean is +3.7% and the worst 13%), CCSD(T)'s by 5.4% and the ZBL formula's by 9.7%. In its changes between pairs, of a mean 0.61 Å, r²SCAN is off by 21% (the mark was a third), with the right sign in 219 of the 222 over 0.1 Å.", "doubts": ["CCSD(T) puts the free Ti atom's configuration that is lowest in r²SCAN 0.9 eV over another. So the two methods' curves end in unlike atoms, and r²SCAN's last few eV are less sure, as are the formulas' errors against them."], "free_atoms_in_r²SCAN": {"O": {"spin": 2, "highest_filled_level_eV": -7.9}, "Ti": {"spin": 4, "highest_filled_level_eV": -2.77, "spin_in_other_methods": {"PBE0": 2, "ωB97M-V": 2, "Hartree–Fock": 2, "MP2": 2, "CCSD(T)": 2}}}, "energies_eV": [{"distance_Å": 0.125, "r²SCAN": 8871.9, "LDA": 8859.5, "PBE0": 8871.2, "ωB97M-V": 8874.1, "Hartree–Fock": 8884.1, "MP2": 8872.6, "CCSD(T)": 8875.2, "ZBL": 8600.8, "Kr–C": 8870.5, "Molière": 8486.9}, {"distance_Å": 0.15, "r²SCAN": 6498.7, "LDA": 6486.6, "PBE0": 6498.1, "ωB97M-V": 6500.9, "Hartree–Fock": 6510.7, "MP2": 6500.1, "CCSD(T)": 6502.4, "ZBL": 6270.8, "Kr–C": 6489.8, "Molière": 6218.1}, {"distance_Å": 0.2, "r²SCAN": 3766.3, "LDA": 3755.7, "PBE0": 3765.4, "ωB97M-V": 3767.8, "Hartree–Fock": 3775.5, "MP2": 3766.7, "CCSD(T)": 3768.5, "ZBL": 3660.7, "Kr–C": 3833.0, "Molière": 3688.8}, {"distance_Å": 0.25, "r²SCAN": 2343.2, "LDA": 2333.8, "PBE0": 2342.4, "ωB97M-V": 2344.3, "Hartree–Fock": 2350.8, "MP2": 2342.8, "CCSD(T)": 2344.5, "ZBL": 2317.8, "Kr–C": 2466.0, "Molière": 2396.9}, {"distance_Å": 0.3, "r²SCAN": 1550.3, "LDA": 1541.6, "PBE0": 1549.6, "ωB97M-V": 1551.3, "Hartree–Fock": 1557.7, "MP2": 1549.6, "CCSD(T)": 1551.5, "ZBL": 1549.2, "Kr–C": 1677.0, "Molière": 1657.9}, {"distance_Å": 0.35, "r²SCAN": 1082.6, "LDA": 1074.6, "PBE0": 1082.0, "ωB97M-V": 1083.5, "Hartree–Fock": 1089.8, "MP2": 1081.7, "CCSD(T)": 1083.8, "ZBL": 1077.3, "Kr–C": 1185.7, "Molière": 1199.9}, {"distance_Å": 0.4, "r²SCAN": 787.4, "LDA": 780.3, "PBE0": 787.0, "ωB97M-V": 788.4, "Hartree–Fock": 793.2, "MP2": 786.6, "CCSD(T)": 788.6, "ZBL": 772.8, "Kr–C": 863.0, "Molière": 898.1}, {"distance_Å": 0.45, "r²SCAN": 581.9, "LDA": 576.3, "PBE0": 581.6, "ωB97M-V": 583.2, "Hartree–Fock": 587.4, "MP2": 582.0, "CCSD(T)": 583.4, "ZBL": 568.3, "Kr–C": 642.7, "Molière": 689.4}, {"distance_Å": 0.5, "r²SCAN": 427.9, "LDA": 422.8, "PBE0": 427.4, "ωB97M-V": 428.8, "Hartree–Fock": 432.9, "MP2": 428.0, "CCSD(T)": 429.2, "ZBL": 426.7, "Kr–C": 487.5, "Molière": 539.6}, {"distance_Å": 0.6, "r²SCAN": 227.3, "LDA": 223.6, "PBE0": 227.1, "ωB97M-V": 228.4, "Hartree–Fock": 231.1, "MP2": 227.5, "CCSD(T)": 228.6, "ZBL": 252.8, "Kr–C": 293.3, "Molière": 344.7}, {"distance_Å": 0.7, "r²SCAN": 121.5, "LDA": 117.8, "PBE0": 121.0, "ωB97M-V": 121.8, "Hartree–Fock": 125.3, "MP2": 121.2, "CCSD(T)": 122.2, "ZBL": 157.6, "Kr–C": 184.9, "Molière": 228.9}, {"distance_Å": 0.8, "r²SCAN": 65.07, "LDA": 61.96, "PBE0": 64.72, "ωB97M-V": 65.42, "Hartree–Fock": 68.93, "MP2": 64.89, "CCSD(T)": 65.89, "ZBL": 102.1, "Kr–C": 121.0, "Molière": 155.9}, {"distance_Å": 0.9, "r²SCAN": 34.73, "LDA": 31.93, "PBE0": 34.46, "ωB97M-V": 35.08, "Hartree–Fock": 38.65, "MP2": 34.65, "CCSD(T)": 35.61, "ZBL": 68.07, "Kr–C": 81.45, "Molière": 108.1}, {"distance_Å": 1.0, "r²SCAN": 17.57, "LDA": 15.0, "PBE0": 17.38, "ωB97M-V": 17.95, "Hartree–Fock": 21.61, "MP2": 17.57, "CCSD(T)": 18.48, "ZBL": 46.48, "Kr–C": 56.15, "Molière": 76.04}, {"distance_Å": 1.1, "r²SCAN": 7.165, "LDA": 4.767, "PBE0": 7.099, "ωB97M-V": 7.629, "Hartree–Fock": 11.46, "MP2": 7.199, "CCSD(T)": 8.113, "ZBL": 32.36, "Kr–C": 39.45, "Molière": 54.04}, {"distance_Å": 1.2, "r²SCAN": 0.584, "LDA": -1.68, "PBE0": 0.638, "ωB97M-V": 1.127, "Hartree–Fock": 5.121, "MP2": 0.57, "CCSD(T)": 1.518, "ZBL": 22.9, "Kr–C": 28.14, "Molière": 38.73}, {"distance_Å": 1.3, "r²SCAN": -3.51, "LDA": -5.653, "PBE0": -3.353, "ωB97M-V": -2.901, "Hartree–Fock": 1.166, "MP2": -3.6, "CCSD(T)": -2.627, "ZBL": 16.44, "Kr–C": 20.33, "Molière": 27.96}, {"distance_Å": 1.4, "r²SCAN": -5.865, "LDA": -7.9, "PBE0": -5.624, "ωB97M-V": -5.201, "Hartree–Fock": -1.14, "MP2": -5.995, "CCSD(T)": -5.046, "ZBL": 11.96, "Kr–C": 14.84, "Molière": 20.3}], "closest_approach": {"about": "The turning point of a head-on collision with that energy in the centre-of-mass frame, by interpolating each method's energies.", "values": [{"energy_eV": 1, "distance_Å": {"r²SCAN": 1.192, "LDA": 1.153, "PBE0": 1.193, "ωB97M-V": 1.203, "Hartree–Fock": 1.305, "MP2": 1.192, "CCSD(T)": 1.21, "ZBL": 2.327, "Kr–C": 2.342, "Molière": 2.405}, "formulas'_errors_in_%_of_r²SCAN's_distance": {"ZBL": 95.2, "Kr–C": 96.5, "Molière": 101.8}, "of_the_methods_but_Hartree–Fock": {"spread_in_%_of_r²SCAN's_distance": 4.8, "against_ZBL": "all stop the atoms closer together"}}, {"energy_eV": 3, "distance_Å": {"r²SCAN": 1.158, "LDA": 1.123, "PBE0": 1.158, "ωB97M-V": 1.166, "Hartree–Fock": 1.248, "MP2": 1.158, "CCSD(T)": 1.173, "ZBL": 1.882, "Kr–C": 1.944, "Molière": 2.027}, "formulas'_errors_in_%_of_r²SCAN's_distance": {"ZBL": 62.6, "Kr–C": 67.9, "Molière": 75.1}, "of_the_methods_but_Hartree–Fock": {"spread_in_%_of_r²SCAN's_distance": 4.3, "against_ZBL": "all stop the atoms closer together"}}, {"energy_eV": 10, "distance_Å": {"r²SCAN": 1.068, "LDA": 1.043, "PBE0": 1.067, "ωB97M-V": 1.072, "Hartree–Fock": 1.119, "MP2": 1.068, "CCSD(T)": 1.078, "ZBL": 1.458, "Kr–C": 1.529, "Molière": 1.627}, "formulas'_errors_in_%_of_r²SCAN's_distance": {"ZBL": 36.5, "Kr–C": 43.2, "Molière": 52.4}, "of_the_methods_but_Hartree–Fock": {"spread_in_%_of_r²SCAN's_distance": 3.3, "against_ZBL": "all stop the atoms closer together"}}, {"energy_eV": 30, "distance_Å": {"r²SCAN": 0.923, "LDA": 0.909, "PBE0": 0.921, "ωB97M-V": 0.924, "Hartree–Fock": 0.944, "MP2": 0.922, "CCSD(T)": 0.927, "ZBL": 1.121, "Kr–C": 1.181, "Molière": 1.278}, "formulas'_errors_in_%_of_r²SCAN's_distance": {"ZBL": 21.6, "Kr–C": 28.0, "Molière": 38.5}, "of_the_methods_but_Hartree–Fock": {"spread_in_%_of_r²SCAN's_distance": 2.0, "against_ZBL": "all stop the atoms closer together"}}, {"energy_eV": 100, "distance_Å": {"r²SCAN": 0.731, "LDA": 0.726, "PBE0": 0.731, "ωB97M-V": 0.732, "Hartree–Fock": 0.737, "MP2": 0.731, "CCSD(T)": 0.732, "ZBL": 0.805, "Kr–C": 0.847, "Molière": 0.922}, "formulas'_errors_in_%_of_r²SCAN's_distance": {"ZBL": 10.1, "Kr–C": 15.9, "Molière": 26.1}, "of_the_methods_but_Hartree–Fock": {"spread_in_%_of_r²SCAN's_distance": 0.9, "against_ZBL": "all stop the atoms closer together"}}, {"energy_eV": 300, "distance_Å": {"r²SCAN": 0.556, "LDA": 0.554, "PBE0": 0.556, "ωB97M-V": 0.557, "Hartree–Fock": 0.558, "MP2": 0.556, "CCSD(T)": 0.557, "ZBL": 0.566, "Kr–C": 0.595, "Molière": 0.633}, "formulas'_errors_in_%_of_r²SCAN's_distance": {"ZBL": 1.8, "Kr–C": 7.1, "Molière": 13.9}, "of_the_methods_but_Hartree–Fock": {"spread_in_%_of_r²SCAN's_distance": 0.5, "against_ZBL": "all stop the atoms closer together"}}, {"energy_eV": 1000, "distance_Å": {"r²SCAN": 0.362, "LDA": 0.3608, "PBE0": 0.3619, "ωB97M-V": 0.3622, "Hartree–Fock": 0.3631, "MP2": 0.3619, "CCSD(T)": 0.3622, "ZBL": 0.3609, "Kr–C": 0.3763, "Molière": 0.3809}, "formulas'_errors_in_%_of_r²SCAN's_distance": {"ZBL": -0.3, "Kr–C": 4.0, "Molière": 5.2}, "of_the_methods_but_Hartree–Fock": {"spread_in_%_of_r²SCAN's_distance": 0.4, "against_ZBL": "they disagree on the sign"}}, {"energy_eV": 3000, "distance_Å": {"r²SCAN": 0.2231, "LDA": 0.2228, "PBE0": 0.2231, "ωB97M-V": 0.2232, "Hartree–Fock": 0.2234, "MP2": 0.2231, "CCSD(T)": 0.2232, "ZBL": 0.2209, "Kr–C": 0.2268, "Molière": 0.2229}, "formulas'_errors_in_%_of_r²SCAN's_distance": {"ZBL": -1.0, "Kr–C": 1.7, "Molière": -0.1}, "of_the_methods_but_Hartree–Fock": {"spread_in_%_of_r²SCAN's_distance": 0.2, "against_ZBL": "all stop the atoms farther apart"}}]}, "momentum_transfer_cross_section": {"about": "The classical scattering integral of 1 − cos θ over the impact area, at that energy in the centre-of-mass frame, by our own quadrature. A calculated curve counts only where it's positive, so the pair's attraction is left out. The nuclear stopping is the energy that the moving atom loses to one at rest, integrated over the impact area, and so is that area times half its loss in a head-on collision. It's for the elements' mean masses, and leaves out electronic stopping.", "values": [{"energy_eV": 100, "area_Å²": {"r²SCAN": 1.98, "LDA": 1.94, "PBE0": 1.97, "ωB97M-V": 1.98, "Hartree–Fock": 2.02, "MP2": 1.98, "CCSD(T)": 1.99, "ZBL": 2.53, "Kr–C": 2.81, "Molière": 3.33}, "formulas'_errors_in_%_of_r²SCAN's_area": {"ZBL": 27.7, "Kr–C": 41.8, "Molière": 68.2}, "nuclear_stopping": {"O on Ti": {"energy_in_the_laboratory_eV": 133, "eV_Å²": {"r²SCAN": 99.2, "ZBL": 127.0}}, "Ti on O": {"energy_in_the_laboratory_eV": 399, "eV_Å²": {"r²SCAN": 297.0, "ZBL": 379.0}}}}, {"energy_eV": 300, "area_Å²": {"r²SCAN": 1.19, "LDA": 1.18, "PBE0": 1.19, "ωB97M-V": 1.2, "Hartree–Fock": 1.2, "MP2": 1.19, "CCSD(T)": 1.2, "ZBL": 1.31, "Kr–C": 1.45, "Molière": 1.68}, "formulas'_errors_in_%_of_r²SCAN's_area": {"ZBL": 9.3, "Kr–C": 21.1, "Molière": 41.0}, "nuclear_stopping": {"O on Ti": {"energy_in_the_laboratory_eV": 400, "eV_Å²": {"r²SCAN": 180.0, "ZBL": 196.0}}, "Ti on O": {"energy_in_the_laboratory_eV": 1198, "eV_Å²": {"r²SCAN": 537.0, "ZBL": 587.0}}}}, {"energy_eV": 1000, "area_Å²": {"r²SCAN": 0.573, "LDA": 0.569, "PBE0": 0.572, "ωB97M-V": 0.573, "Hartree–Fock": 0.575, "MP2": 0.572, "CCSD(T)": 0.573, "ZBL": 0.563, "Kr–C": 0.619, "Molière": 0.666}, "formulas'_errors_in_%_of_r²SCAN's_area": {"ZBL": -1.6, "Kr–C": 8.1, "Molière": 16.3}, "nuclear_stopping": {"O on Ti": {"energy_in_the_laboratory_eV": 1334, "eV_Å²": {"r²SCAN": 287.0, "ZBL": 282.0}}, "Ti on O": {"energy_in_the_laboratory_eV": 3992, "eV_Å²": {"r²SCAN": 858.0, "ZBL": 844.0}}}}, {"energy_eV": 3000, "area_Å²": {"r²SCAN": 0.233, "LDA": 0.232, "PBE0": 0.233, "ωB97M-V": 0.233, "Hartree–Fock": 0.234, "MP2": 0.233, "CCSD(T)": 0.233, "ZBL": 0.229, "Kr–C": 0.246, "Molière": 0.245}, "formulas'_errors_in_%_of_r²SCAN's_area": {"ZBL": -1.5, "Kr–C": 5.6, "Molière": 5.3}, "nuclear_stopping": {"O on Ti": {"energy_in_the_laboratory_eV": 4003, "eV_Å²": {"r²SCAN": 350.0, "ZBL": 345.0}}, "Ti on O": {"energy_in_the_laboratory_eV": 11976, "eV_Å²": {"r²SCAN": 1050.0, "ZBL": 1030.0}}}}]}, "electronic_states": {"about": "In r²SCAN. The screening is the energy as a share of the bare nuclei's repulsion. The spin is the excess of electrons with one spin over those with the other, or 2S. Where S² is well over S(S + 1), the determinant mixes several spin states, and its spin needn't be the true ground state's. Other methods' spins are given where their lowest configuration's differs. A dipole is positive if the second atom's end is. The next configuration's energy is over the lowest's, and is given only where one that was run lies within 1 eV. It has to differ in its numbers of σ, π, δ or φ electrons, or of doubly filled orbitals.", "values": [{"distance_Å": 0.125, "screening": 0.438, "electrons": "14 σ, 12 π, 4 δ", "spin": 0, "S²": 0.0, "highest_filled_level_eV": -4.58, "dipole_D": 4.65, "starts_tried": 4}, {"distance_Å": 0.15, "screening": 0.385, "electrons": "14 σ, 12 π, 4 δ", "spin": 0, "S²": 0.0, "highest_filled_level_eV": -4.77, "dipole_D": 4.43, "starts_tried": 5}, {"distance_Å": 0.2, "screening": 0.297, "electrons": "14 σ, 12 π, 4 δ", "spin": 0, "S²": 0.0, "highest_filled_level_eV": -4.98, "dipole_D": 3.92, "starts_tried": 5}, {"distance_Å": 0.25, "screening": 0.231, "electrons": "14 σ, 12 π, 4 δ", "spin": 0, "S²": 0.0, "highest_filled_level_eV": -5.11, "dipole_D": 3.07, "starts_tried": 5}, {"distance_Å": 0.3, "screening": 0.184, "electrons": "14 σ, 12 π, 4 δ", "spin": 0, "S²": 0.0, "highest_filled_level_eV": -4.01, "dipole_D": 1.63, "starts_tried": 13}, {"distance_Å": 0.35, "screening": 0.15, "electrons": "14 σ, 12 π, 4 δ", "spin": 0, "S²": 0.0, "highest_filled_level_eV": -2.36, "dipole_D": -0.05, "spin_in_other_methods": {"Hartree–Fock": 2}, "starts_tried": 13}, {"distance_Å": 0.4, "screening": 0.124, "electrons": "14 σ, 12 π, 4 δ", "spin": 0, "S²": 0.0, "highest_filled_level_eV": -1.3, "dipole_D": -1.22, "spin_in_other_methods": {"Hartree–Fock": 2}, "next_configuration_eV": 0.15, "starts_tried": 16}, {"distance_Å": 0.45, "screening": 0.103, "electrons": "15 σ, 12 π, 3 δ", "spin": 2, "S²": 2.0, "highest_filled_level_eV": -3.1, "dipole_D": 0.31, "spin_in_other_methods": {"LDA": 0, "MP2": 0}, "next_configuration_eV": 0.82, "starts_tried": 17}, {"distance_Å": 0.5, "screening": 0.0844, "electrons": "15 σ, 12 π, 3 δ", "spin": 2, "S²": 2.0, "highest_filled_level_eV": -3.1, "dipole_D": -0.16, "starts_tried": 20}, {"distance_Å": 0.6, "screening": 0.0538, "electrons": "16 σ, 12 π, 2 δ", "spin": 4, "S²": 6.0, "highest_filled_level_eV": -2.96, "dipole_D": -1.29, "next_configuration_eV": 0.65, "starts_tried": 22}, {"distance_Å": 0.7, "screening": 0.0335, "electrons": "17 σ, 12 π, 1 δ", "spin": 2, "S²": 2.0, "highest_filled_level_eV": -2.79, "dipole_D": -2.52, "next_configuration_eV": 0.07, "starts_tried": 20}, {"distance_Å": 0.8, "screening": 0.0205, "electrons": "17 σ, 12 π, 1 δ", "spin": 2, "S²": 2.0, "highest_filled_level_eV": -2.76, "dipole_D": -3.33, "next_configuration_eV": 0.73, "starts_tried": 21}, {"distance_Å": 0.9, "screening": 0.0123, "electrons": "17 σ, 12 π, 1 δ", "spin": 2, "S²": 2.0, "highest_filled_level_eV": -2.87, "dipole_D": -3.21, "starts_tried": 16}, {"distance_Å": 1.0, "screening": 0.00693, "electrons": "17 σ, 12 π, 1 δ", "spin": 2, "S²": 2.0, "highest_filled_level_eV": -2.92, "dipole_D": -2.45, "starts_tried": 17}, {"distance_Å": 1.1, "screening": 0.00311, "electrons": "17 σ, 12 π, 1 δ", "spin": 2, "S²": 2.0, "highest_filled_level_eV": -2.92, "dipole_D": -1.39, "starts_tried": 17}, {"distance_Å": 1.2, "screening": 0.000277, "electrons": "17 σ, 12 π, 1 δ", "spin": 2, "S²": 2.0, "highest_filled_level_eV": -3.14, "dipole_D": -0.26, "next_configuration_eV": 0.26, "starts_tried": 29}, {"distance_Å": 1.3, "screening": -0.0018, "electrons": "17 σ, 12 π, 1 δ", "spin": 2, "S²": 2.0, "highest_filled_level_eV": -3.48, "dipole_D": 0.81, "next_configuration_eV": 0.3, "starts_tried": 28}, {"distance_Å": 1.4, "screening": -0.00324, "electrons": "17 σ, 12 π, 1 δ", "spin": 2, "S²": 2.01, "highest_filled_level_eV": -3.89, "dipole_D": 1.78, "next_configuration_eV": 0.35, "starts_tried": 28}]}, "convergence_with_the_basis": [{"distance_Å": 0.2, "r²SCAN_eV": {"double_zeta": 3783.8, "triple_zeta": 3766.3, "quadruple_zeta": 3765.7}, "triple_over_quadruple_in_%": 0.0}, {"distance_Å": 0.6, "r²SCAN_eV": {"double_zeta": 232.9, "triple_zeta": 227.3, "quadruple_zeta": 227.0}, "triple_over_quadruple_in_%": 0.1}, {"distance_Å": 0.9, "r²SCAN_eV": {"double_zeta": 36.11, "triple_zeta": 34.73, "quadruple_zeta": 34.61}, "triple_over_quadruple_in_%": 0.3}, {"distance_Å": 1.1, "r²SCAN_eV": {"double_zeta": 7.479, "triple_zeta": 7.165, "quadruple_zeta": 7.132}, "triple_over_quadruple_in_%": 0.5}], "against_VASP": {"about": "How close VASP's PAW files can come. These are other runs than those above: r²SCAN without spin and with Fermi smearing of 0.3 eV, for the pair and its atoms, so that both codes treat spin and occupations alike. The values are free energies. VASP had its PBE-made files, a cubic box of 11 Å and the stated cutoff. Its error is against PySCF with all electrons, and includes those of its frozen cores, its overlapping spheres, its cutoff and its box, and that of PySCF's basis. The box's reached 3.5% in tests with Cs, at 3 eV. VASP's error is given as a percentage only where the all-electron repulsion is over 3 eV. A null is a run that didn't converge or finish, as VASP's may not where its spheres overlap far.", "values": [{"distance_Å": 0.6, "all_electrons_eV": 225.8, "VASP_eV": {"O and Ti at 400 eV": 208.1, "O and Ti_pv at 400 eV": 278.3, "O_h_GW and Ti_sv_GW at 900 eV": 249.3}, "error_in_%": {"O and Ti at 400 eV": -7.9, "O and Ti_pv at 400 eV": 23.2, "O_h_GW and Ti_sv_GW at 900 eV": 10.4}}, {"distance_Å": 0.7, "all_electrons_eV": 118.6, "VASP_eV": {"O and Ti at 400 eV": 144.7, "O and Ti_pv at 400 eV": 166.3, "O_h_GW and Ti_sv_GW at 900 eV": 129.3}, "error_in_%": {"O and Ti at 400 eV": 22.1, "O and Ti_pv at 400 eV": 40.3, "O_h_GW and Ti_sv_GW at 900 eV": 9.0}}, {"distance_Å": 0.8, "all_electrons_eV": 62.36, "VASP_eV": {"O and Ti at 400 eV": 99.97, "O and Ti_pv at 400 eV": 98.19, "O_h_GW and Ti_sv_GW at 900 eV": 65.88}, "error_in_%": {"O and Ti at 400 eV": 60.3, "O and Ti_pv at 400 eV": 57.5, "O_h_GW and Ti_sv_GW at 900 eV": 5.7}}, {"distance_Å": 0.9, "all_electrons_eV": 32.09, "VASP_eV": {"O and Ti at 400 eV": 66.5, "O and Ti_pv at 400 eV": 56.26, "O_h_GW and Ti_sv_GW at 900 eV": 32.92}, "error_in_%": {"O and Ti at 400 eV": 107.3, "O and Ti_pv at 400 eV": 75.3, "O_h_GW and Ti_sv_GW at 900 eV": 2.6}}, {"distance_Å": 1.0, "all_electrons_eV": 14.92, "VASP_eV": {"O and Ti at 400 eV": 40.81, "O and Ti_pv at 400 eV": 29.93, "O_h_GW and Ti_sv_GW at 900 eV": 15.2}, "error_in_%": {"O and Ti at 400 eV": 173.5, "O and Ti_pv at 400 eV": 100.6, "O_h_GW and Ti_sv_GW at 900 eV": 1.8}}, {"distance_Å": 1.1, "all_electrons_eV": 4.513, "VASP_eV": {"O and Ti at 400 eV": 21.49, "O and Ti_pv at 400 eV": 12.76, "O_h_GW and Ti_sv_GW at 900 eV": 4.645}, "error_in_%": {"O and Ti at 400 eV": 376.2, "O and Ti_pv at 400 eV": 182.8, "O_h_GW and Ti_sv_GW at 900 eV": 2.9}}, {"distance_Å": 1.2, "all_electrons_eV": -2.035, "VASP_eV": {"O and Ti at 400 eV": 7.895, "O and Ti_pv at 400 eV": 1.972, "O_h_GW and Ti_sv_GW at 900 eV": -1.985}}, {"distance_Å": 1.3, "all_electrons_eV": -6.055, "VASP_eV": {"O and Ti at 400 eV": -0.797, "O and Ti_pv at 400 eV": -4.226, "O_h_GW and Ti_sv_GW at 900 eV": -6.043}}, {"distance_Å": 1.4, "all_electrons_eV": -8.322, "VASP_eV": {"O and Ti at 400 eV": -5.758, "O and Ti_pv at 400 eV": -7.476, "O_h_GW and Ti_sv_GW at 900 eV": -8.322}}, {"distance_Å": 1.5, "all_electrons_eV": -9.385, "VASP_eV": {"O and Ti at 400 eV": -8.207, "O and Ti_pv at 400 eV": -8.967, "O_h_GW and Ti_sv_GW at 900 eV": -9.388}}, {"distance_Å": 1.6, "all_electrons_eV": -9.654, "VASP_eV": {"O and Ti at 400 eV": -9.133, "O and Ti_pv at 400 eV": -9.43, "O_h_GW and Ti_sv_GW at 900 eV": -9.655}}, {"distance_Å": 1.8, "all_electrons_eV": -8.911, "VASP_eV": {"O and Ti at 400 eV": -8.805, "O and Ti_pv at 400 eV": -8.828, "O_h_GW and Ti_sv_GW at 900 eV": -8.907}}]}, "run_times": ["a free atom's levels in PySCF, in r²SCAN and then Hartree–Fock, to choose its frozen core, 2 runs (1 atoms): 2 to 5 s each on 16 vCPUs (AMD EPYC).", "all-electron runs of a free atom in PySCF: a search of its configurations in r²SCAN, and then LDA, PBE0, ωB97M-V, Hartree–Fock, MP2 and CCSD(T), 2 runs (1 atoms): 5 to 155 s each on 16 vCPUs (AMD EPYC).", "all-electron runs of the pair at each distance in PySCF: a search of its configurations in r²SCAN, and then LDA, PBE0, ωB97M-V, Hartree–Fock, MP2 and CCSD(T) (2 atoms): 2,941 s on 16 vCPUs (AMD EPYC).", "a search of the pair's configurations, in all-electron Hartree–Fock in PySCF (2 atoms): 207 s on 16 vCPUs (AMD EPYC).", "all-electron runs of a free atom in PySCF, from each high-spin filling of its s and d orbitals: r²SCAN, LDA, PBE0, ωB97M-V, Hartree–Fock, MP2 and CCSD(T) (1 atoms): 157 s on 16 vCPUs (AMD EPYC).", "all-electron r²SCAN single points without spin in PySCF, of the pair and its atoms (2 atoms): 70 s on 16 vCPUs (AMD EPYC)."]}